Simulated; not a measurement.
{"formula": "C17H11Cl6NO4", "space_group": "P-1", "property": "orbital make-up of the electronic states", "method": {"name": "r²SCAN+rVV10, with Löwdin's projections of the states", "program": "our DFT code", "known_error": "In our tests on 61 crystals, our DFT code and VASP agreed within 0.05 eV on a centre and 1 point on a share nine times in ten, but another choice of orbitals often changes a share by 10 to 60% of itself, and typically moves a centre by 0.1 eV, or by 0.3 for an early metal's d and 0.7 for a metal's p."}, "notes": ["Our DFT code projects the states on free atoms' orbitals, made orthogonal by Löwdin's method, and our own script averages over energy, so counts and shares are approximate.", "A shell's centre is the mean energy of the middle 80% of its filled states, over all its element's atoms, and its marks are the means around their 10% and 90% points. Its count includes its share of the bonds, so a formally empty shell has one too.", "Energies are from the valence-band top, and states are counted down to −12 eV. A shell may have gaps between its marks, so its centre is a mean and needn't be a level. Weight in a distant band can pull a mark far out, and the centre too.", "The shares of the highest filled and the lowest empty state are means over any states that are degenerate with them. Those within 0.3 eV can differ, since a flatter band nearby can outweigh that state.", "The rest of the states lies in shells that aren't named, such as most elements' outer s, or in no orbital, as between the atoms.", "The remaining notes are on the crystal's structure and ground state.", "In a crystal of molecules, the gap in r²SCAN+rVV10 was typically 35 to 45% narrower than by G₀W₀ in our tests."], "caution": "Some of these results are doubtful; see the notes after them.", "structure": {"cell": {"a": 8.922, "b": 11.204, "c": 11.139, "alpha": 119.8, "beta": 93.32, "gamma": 90.36}, "sites": [["C", "2i", 0.028, 0.1294, 0.3382], ["C", "2i", 0.0968, 0.4424, 0.6886], ["C", "2i", 0.1016, 0.2839, 0.5779], ["C", "2i", 0.1117, 0.8165, 0.3789], ["C", "2i", 0.1917, 0.5033, 0.6163], ["C", "2i", 0.1945, 0.4491, 0.8072], ["C", "2i", 0.2557, 0.0648, 0.0372], ["C", "2i", 0.2564, 0.1862, 0.0322], ["C", "2i", 0.2794, 0.2904, 0.5959], ["C", "2i", 0.2731, 0.6377, 0.7175], ["C", "2i", 0.3035, 0.3599, 0.7518], ["C", "2i", 0.3148, 0.3992, 0.5524], ["C", "2i", 0.3617, 0.0538, 0.1272], ["C", "2i", 0.3584, 0.295, 0.1142], ["C", "2i", 0.4614, 0.4799, 0.6184], ["C", "2i", 0.4628, 0.2789, 0.2021], ["C", "2i", 0.4664, 0.1591, 0.2103], ["H", "2i", 0.0175, 0.8602, 0.7484], ["H", "2i", 0.0486, 0.935, 0.6431], ["H", "2i", 0.1217, 0.5159, 0.5403], ["H", "2i", 0.1376, 0.0836, 0.3168], ["H", "2i", 0.1424, 0.9237, 0.415], ["H", "2i", 0.138, 0.7523, 0.271], ["H", "2i", 0.1732, 0.7815, 0.4424], ["H", "2i", 0.1777, 0.9798, 0.9714], ["H", "2i", 0.3122, 0.3507, 0.4398], ["H", "2i", 0.3586, 0.3882, 0.1077], ["H", "2i", 0.4516, 0.8515, 0.7207], ["O", "2i", 0.0399, 0.2677, 0.4539], ["O", "2i", 0.048, 0.1895, 0.6109], ["O", "2i", 0.2193, 0.747, 0.7895], ["O", "2i", 0.413, 0.5608, 0.4078], ["N", "2i", 0.4276, 0.6142, 0.716], ["Cl", "2i", 0.081, 0.4876, 0.2727], ["Cl", "2i", 0.1294, 0.1996, 0.9167], ["Cl", "2i", 0.1803, 0.5654, 0.9766], ["Cl", "2i", 0.3637, 0.904, 0.1357], ["Cl", "2i", 0.3722, 0.1349, 0.5063], ["Cl", "2i", 0.4594, 0.3437, 0.8358]], "relaxed_in": "r²SCAN+rVV10", "starting_structure": "a measured one from the Crystallography Open Database"}, "values": {"filled_shells": {"C 2p": {"electrons_per_atom": 2.5, "centre_eV": -5.11, "lower_mark_eV": -9.1, "upper_mark_eV": -1.1}, "H 1s": {"electrons_per_atom": 0.7, "centre_eV": -5.13, "lower_mark_eV": -9.2, "upper_mark_eV": -2.1}, "O 2p": {"electrons_per_atom": 4.4, "centre_eV": -3.43, "lower_mark_eV": -7.1, "upper_mark_eV": -0.7}, "N 2p": {"electrons_per_atom": 3.5, "centre_eV": -6.16, "lower_mark_eV": -11.2, "upper_mark_eV": -1.0}, "Cl 3p": {"electrons_per_atom": 5.0, "centre_eV": -2.85, "lower_mark_eV": -6.4, "upper_mark_eV": -1.0}}, "shares_within_0.3_eV_of_the_valence_band_top_percent": {"C 2p": 52, "Cl 3p": 32, "O 2p": 12, "N 2p": 1, "H 1s": 1, "the rest": 2}, "shares_within_0.3_eV_of_the_conduction_band_bottom_percent": {"C 2p": 69, "O 2p": 17, "Cl 3p": 3, "H 1s": 3, "N 2p": 1, "the rest": 8}, "shares_of_the_highest_filled_state_percent": {"C 2p": 59, "Cl 3p": 33, "O 2p": 6, "H 1s": 1, "the rest": 2}, "shares_of_the_lowest_empty_state_percent": {"C 2p": 66, "O 2p": 18, "Cl 3p": 3, "H 1s": 3, "N 2p": 2, "the rest": 9}}, "ground_state": {"method": "r²SCAN+rVV10", "program": "our DFT code", "energy_above_hull_meV_per_atom": 298, "magnetic_order": "none"}, "notes_on_the_results": {"notes": ["What a shell has below the lowest energy that is counted, as in the 2s bands of N, O and F, is left out, so its count can be short. That limit may run through a band here, so the marks and centres of N 2p may depend on it.", "The remaining notes are on the crystal's structure and ground state.", "Its volume ends 5% smaller than in the measured structure from which it began. The calculation leaves out thermal and zero-point expansion."]}, "run_times": {"this_property": ["Our DFT code, r²SCAN+rVV10 single point with density of states (78 atoms, 3×3×3 k-mesh, 252-point k-mesh for the density of states): 8.5 min on 16 vCPUs (Intel Xeon)."]}}